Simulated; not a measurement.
{"formula": "Ti12SnBi3", "space_group": "Pmmm", "property": "Mössbauer parameters", "of": {"nucleus": "119Sn"}, "method": {"name": "r²SCAN", "program": "dft", "known_error": "In our tests its isomer shifts missed 27 measured ones by 0.12 mm/s on average, and its splittings were typically a quarter off, and too large for tin(II)."}, "notes": ["The parameters are for atoms at rest. Velocities are for the γ ray of 23.87 keV. The splitting has the sign of eQVzz, for the excited level's tabulated quadrupole moment Q of −132 mb (Stone, IAEA, INDC(NDS)-0833, 2021).", "The hyperfine field rests on the calculated magnetic order, leaves out its orbital and dipolar parts, and isn't given as a value. At Sb in Pd₂MnSb it was 15% too large (Phys. Rev. C 13, OSTI 7362589).", "The isomer shift is against CaSnO₃ or SnO₂, from the density at the nucleus by a straight line that is fitted to the measured shifts of 27 sites. How well it ranks similar crystals hasn't been tested.", "Spin–orbit coupling is left out, which can move the gradients at and beside Sn and Bi. In our tests it moved some heavy elements' by next to nothing, and Bi's in Bi₂Se₃ by over half.", "The gradients are those of the magnetic state, whose order, uneven filling of the orbitals or slight distortion can give a site a gradient or an asymmetry that the structure's symmetry forbids.", "The remaining notes are on the crystal's structure and ground state.", "r²SCAN can give a metal moments that are too large, or that the real one lacks, and can choose the wrong order."], "values": {"sites": {"Sn": {"isomer_shift_mm_per_s": 1.46, "quadrupole_splitting_mm_per_s": 0.1, "Vzz_1e21_V_per_m2": -1.18, "asymmetry": 0.17, "Vzz_axis": "along c", "contact_hyperfine_field_T": null}}}, "structure": {"cell": {"a": 5.302, "b": 5.303, "c": 10.594}, "sites": [["Ti", "2m", 0, 0.2552, 0], ["Ti", "2n", 0, 0.2488, 0.5], ["Ti", "2s", 0.5, 0, 0.1233], ["Ti", "2s", 0.5, 0, 0.3751], ["Ti", "4x", 0.2529, 0.5, 0.2474], ["Sn", "1f", 0.5, 0.5, 0], ["Bi", "1h", 0.5, 0.5, 0.5], ["Bi", "2q", 0, 0, 0.2498]], "relaxed_in": "r²SCAN", "starting_structure": "a guess, made by putting other elements into another crystal's structure, and relaxing or resizing it with learned potentials"}, "ground_state": {"method": "r²SCAN", "program": "dft", "energy_above_hull_meV_per_atom": 4, "magnetic_order": "ferromagnetic"}, "notes_on_the_results": {"notes": ["At Sn the calculation gives a contact hyperfine field of −43.0 T, counted as positive along the crystal's net spin moment.", "By Löwdin's projections, Sn's valence shell holds 1.36 s and 3.51 p electrons, of which the p orbital along the axis of Vzz holds 1.17 electrons, and the two across it 1.17 each on average. These counts move charge from anions to cations, so they compare only between sites with like neighbours, and to about 0.03 electron. In our tests an imbalance of under 0.2 electron followed the gradient poorly. In a few test crystals an s electron was worth about +3.6 mm/s of shift, and a p electron −0.4."]}, "run_times": {"this_property": ["r²SCAN single point with electric field gradients, 2 runs (16 atoms, spin-polarised): 56 s (294 k-points) and 1.7 min (648 k-points) on 16 vCPUs (AMD EPYC).", "r²SCAN single point (16 atoms, 320 k-points, spin-polarised): 74 s on 16 vCPUs (AMD EPYC).", "Together these used 62 vCPU-minutes."]}}